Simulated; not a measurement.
{"property": "migration barrier, by several methods", "host": "BN", "host_structure": "hexagonal", "defect": "interstitial Ag", "charge": 0, "unpaired_electrons": 1, "definition": "The highest point of the lowest path that was found on which the guest can travel without end in at least one direction, counted from the defect's lowest form (a form is a relaxed local minimum), at a fixed charge and spin. As for diffusion in equilibrium, the path needn't pass through that form, though a guest that starts there has to get out of it first. The guest may take a host atom's site while that atom stays beside it (within 3.3 Å for the lowest form, unless the path has a lower one, and about 4.7 Å on the way, or 0.3 Å more in the larger cell). It leaves out the energy to form the defect, and any trapping at others. That path is r²SCAN's, for travel within the (0 0 1) plane. A rough first look in r²SCAN tried the charges +2, +1 and 0, and set aside +2, for which it had no lowest form that held its carriers. This one was taken as the lowest of the rest over part of the gap. It needn't be the stable one at a given Fermi level.", "in_every_method": "The structures are r²SCAN's, in fixed supercells on the host's measured lattice (Wyckoff, Crystal Structures, volume 1, 1963), and the other methods' values are at those. A method shares the doubts of those that it builds on. There is no zero-point, thermal or spin–orbit term, and the two functionals have no added dispersion term. The number of unpaired electrons is held.", "check_against_measurements": "Only the two functionals were set against measurements of anything like this defect. The search can miss a lower form or path, which no later method would mend, and a measured barrier can include trapping or be along a harder direction.", "methods": [{"method": "r²SCAN", "program": "dft", "how": "Plane-wave PAW DFT, on the host's measured lattice (Wyckoff, Crystal Structures, volume 1, 1963), with the supercell fixed and all atoms free, but for one far atom in each layer, whose two coordinates along the layer were fixed to keep the layers in register. Forms were relaxed from many starts and joined by climbing-image elastic bands, in r²SCAN at 420 eV, in 128 sites with one mean-value k-point. The search then went on from its low forms and hops in 432 sites with the Γ point. In all it took 45 relaxations and 33 bands in r²SCAN. r²SCAN's barrier is from single points on the deciding structures, at 520 eV with one mean-value k-point. Those runs were made earlier, and aren't among the times below.", "known_error": "It missed 10 loosely measured barriers of interstitials, most in nitrides, by 0.43 eV on average (at worst 1.15 too low).", "barrier_eV": 0.08}, {"method": "HSE06", "program": "dft", "how": "r²SCAN's value, plus the change from r²SCAN to HSE06 in self-consistent single points, in 128 sites at 520 eV with one mean-value k-point.", "known_error": "With its own structures it did about as well as r²SCAN on those.", "barrier_eV": 0.07}, {"method": "RPA+ on r²SCAN's orbitals", "program": "dft", "how": "r²SCAN's value, plus the change from r²SCAN to exact exchange with random-phase correlation and a local short-range correction, evaluated once on r²SCAN's orbitals. That is for the whole cell of 128 sites at 500 eV, without the cores' correlation, at the one k-point (½, ½, 0).", "known_error": "It wasn't checked on this sort of defect, and was no nearer than r²SCAN to other guests' measured barriers. Another k-point moved its change by up to 0.24 eV in a test with a small gap, and by 0.03 or less in four others.", "doubts": ["Some of these results are doubtful; see the notes after them."], "barrier_eV": 0.05, "each_run_with_its_scf": ["21.4 minutes on 32 vCPUs, with 26 GiB", "22.3 minutes on 32 vCPUs, with 26 GiB"], "notes_on_the_results": {"doubts": ["The program warned of lost_moment, as given below."]}}, {"method": "RPA+ on HSE06's orbitals", "program": "dft", "how": "HSE06's value, plus the change from HSE06 to exact exchange with random-phase correlation and a local short-range correction, evaluated once on HSE06's orbitals. That is for the whole cell of 128 sites at 500 eV, without the cores' correlation, at the one k-point (½, ½, 0).", "known_error": "It wasn't checked on this sort of defect, and was no nearer than r²SCAN to other guests' measured barriers. Other k-points moved its change by up to 0.05 eV in five hops in Si and Ge.", "doubts": ["Some of these results are doubtful; see the notes after them."], "barrier_eV": 0.05, "each_run_with_its_scf": ["26.3 minutes on 32 vCPUs, with 32 GiB", "34.1 minutes on 32 vCPUs, with 32 GiB"], "notes_on_the_results": {"doubts": ["The program warned of lost_moment, as given below."]}}, {"method": "CCSD(T) embedded in RPA+", "program": "dft", "how": "The value in RPA+ on HSE06's orbitals, plus the change when coupled cluster with singles, doubles and perturbative triples replaces it for 35 electrons on and around 1 Ag, 4 B and 2 N, in the same cell and at the same k-point. It keeps about 8 to 11 virtual natural orbitals for each occupied one, with an MP2 correction for more. The rest of the crystal stays in RPA+.", "known_error": "It wasn't checked on this sort of defect, and was no nearer than r²SCAN to other guests' measured barriers. A larger region or more virtual orbitals moved it by up to 0.03 eV in five simple closed-shell hops.", "doubts": ["Some of these results are doubtful; see the notes after them."], "barrier_eV": 0.04, "each_run_with_its_scf_and_rpa": ["57.7 minutes on 32 vCPUs, with 36 GiB", "53.8 minutes on 32 vCPUs, with 36 GiB"], "notes_on_the_results": {"doubts": ["The program warned of lost_moment, as given below."]}}], "warnings_in_those_runs": {"lost_moment": "An atom or the cell lost its initial magnetic moment.", "correlation_precision": "With these settings, the correlated method runs partly below double precision."}, "structures": {"about": "r²SCAN's places in the smaller cell, in Å, of the atoms near the change, at the minimum and then at the saddle, where like atoms are paired by nearness. The saddle needn't lie beside the minimum, so the arrows needn't show a single hop, and an atom's periodic image may be nearer to the guest than the place that is shown. A star marks CCSD(T)'s region.", "unit_cell_ang": [[2.504, 0.0, 0.0], [-1.252, 2.169, 0.0], [0.0, 0.0, 6.661]], "supercell_ang": [[10.016, 0.0, 0.0], [-5.008, 8.674, 0.0], [0.0, 0.0, 13.322]], "atoms": ["Ag* 0.00 0.00 0.00 → -0.95 0.23 -0.06", "B* 0.01 0.00 -2.17 → 0.01 0.00 -2.17", "N* 0.01 0.00 2.28 → 0.03 0.00 2.22", "B* -1.25 -0.73 2.07 → -1.24 -0.73 2.06", "N* -1.27 -0.73 -2.24 → -1.25 -0.74 -2.34", "B* 1.27 -0.73 2.07 → 1.27 -0.72 1.99", "B* 0.01 1.46 2.07 → 0.02 1.45 2.05", "B -2.50 0.00 -2.07 → -2.50 0.00 -2.17", "N 0.01 1.48 -2.24 → 0.02 1.46 -2.21", "N -2.50 0.00 1.96 → -2.51 0.00 2.09", "N 1.29 -0.73 -2.24 → 1.27 -0.73 -2.08", "B -1.24 2.18 -2.07 → -1.24 2.18 -2.13", "B -2.50 1.45 1.91 → -2.50 1.45 2.01", "N -1.25 2.17 1.96 → -1.24 2.18 2.03", "N -2.49 1.45 -2.00 → -2.50 1.45 -2.14", "N -1.24 -2.17 1.96 → -1.24 -2.18 1.96", "B -1.25 -2.17 -2.07 → -1.25 -2.18 -2.11", "N 1.26 -2.17 1.96 → 1.26 -2.17 1.87", "N 1.26 2.17 1.96 → 1.26 2.17 1.89", "N 2.52 0.00 1.96 → 2.51 0.00 1.85", "B 1.27 -2.17 -2.07 → 1.26 -2.17 -1.98", "B 1.26 2.18 -2.07 → 1.26 2.17 -2.02", "B 2.52 0.00 -2.07 → 2.51 0.00 -1.96"]}, "run_times": ["r²SCAN single point, in the DFT code, 2 runs (129 atoms): 14 to 15 s each on 16 vCPUs (AMD EPYC).", "HSE06 single point, in the DFT code, 2 runs (129 atoms): 83 s each on 16 vCPUs (AMD EPYC).", "RPA+ single point on r²SCAN's orbitals, in the DFT code, 2 runs (129 atoms): 1,283 to 1,340 s each on 32 vCPUs (AMD EPYC).", "RPA+ single point on HSE06's orbitals, in the DFT code, 2 runs (129 atoms): 1,577 to 2,049 s each on 32 vCPUs (AMD EPYC).", "CCSD(T) within RPA+ single point on HSE06's orbitals, in the DFT code, 2 runs (129 atoms): 3,229 to 3,464 s each on 32 vCPUs (AMD EPYC)."]}